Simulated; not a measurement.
{"formula": "Zr6FeGa2", "space_group": "P-62m", "property": "orbital make-up of the electronic states", "method": {"name": "r²SCAN, with Löwdin's projections of the states", "program": "our DFT code", "known_error": "In our tests on 61 crystals, our DFT code and VASP agreed within 0.05 eV on a centre and 1 point on a share nine times in ten, but another choice of orbitals often changes a share by 10 to 60% of itself, and typically moves a centre by 0.1 eV, or by 0.3 for an early metal's d and 0.7 for a metal's p."}, "notes": ["Our DFT code projects the states on free atoms' orbitals, made orthogonal by Löwdin's method, and our own script averages over energy, so counts and shares are approximate.", "A shell's centre is the mean energy of the middle 80% of its filled states, over all its element's atoms, and its marks are the means around their 10% and 90% points. Its count includes its share of the bonds, so a formally empty shell has one too.", "Energies are from the Fermi level, and states are counted down to −12 eV, or −17 for Zr 4d, Ga 4s and Ga 4p. A shell may have gaps between its marks, so its centre is a mean and needn't be a level. Weight in a distant band can pull a mark far out, and the centre too.", "Densities of states are of both spins, and are converged to about 5%, except beside narrow peaks and in dips. Those at the Fermi level are averaged over about 0.1 eV, so beside a steep edge they take in its tail.", "The rest of the states lies in shells that aren't named, such as most elements' outer s, or in no orbital, as between the atoms. Most metals' empty p shells aren't projected on, so their neighbours' counts and shares take in part of that weight.", "The remaining notes are on the crystal's structure and ground state.", "r²SCAN puts the magnetic metals Cr, Fe and Co too low in energy beside many of their compounds, so one that has been made can seem unstable, most of all where that element is among its competing phases.", "r²SCAN can give a metal moments that are too large, or that the real one lacks, and can choose the wrong order."], "values": {"filled_shells": {"Zr 4d": {"electrons_per_atom": 3.1, "centre_eV": -1.49, "lower_mark_eV": -3.6, "upper_mark_eV": -0.3}, "Fe 3d": {"electrons_per_atom": 6.9, "centre_eV": -2.01, "lower_mark_eV": -3.0, "upper_mark_eV": -0.8}, "Ga 4s": {"electrons_per_atom": 1.2, "centre_eV": -6.35, "lower_mark_eV": -7.5, "upper_mark_eV": -3.3}, "Ga 4p": {"electrons_per_atom": 2.5, "centre_eV": -1.98, "lower_mark_eV": -4.2, "upper_mark_eV": -0.5}}, "states_at_the_fermi_level_per_eV_per_atom": 0.96, "mean_states_per_eV_per_atom_in_ranges_from_the_fermi_level": {"−1.5 to 0 eV": 1.16, "−0.3 to 0 eV": 1.04, "0 to 0.3 eV": 0.98, "0 to 1.5 eV": 0.75}, "shares_at_the_fermi_level_percent": {"Zr 4d": 71, "Fe 3d": 9, "Ga 4p": 7, "the rest": 12}, "states_at_the_fermi_level_per_eV_per_atom_of_its_element": {"Zr 4d": 1.03, "Fe 3d": 0.78, "Ga 4s": 0.02, "Ga 4p": 0.31}}, "structure": {"cell": {"a": 7.834, "c": 3.368}, "sites": [["Zr", "3f", 0.4024, 0, 0], ["Zr", "3g", 0.75, 0, 0.5], ["Fe", "1a", 0, 0, 0], ["Ga", "2d", "1/3", "2/3", 0.5]], "relaxed_in": "r²SCAN", "starting_structure": "a calculated one from the Materials Project"}, "ground_state": {"method": "r²SCAN", "program": "our DFT code", "energy_above_hull_meV_per_atom": 40, "magnetic_order": "antiferromagnetic"}, "notes_on_the_results": {"notes": ["Within 1.5 eV of the Fermi level the density of states, per eV and atom and averaged over about 0.1 eV, is highest (1.50) at −1.25 eV. It stays above half of that from −1.48 to +0.42 eV. Within 1.5 eV of the Fermi level it is lowest (0.60) at +1.25 eV."]}, "run_times": {"this_property": ["Our DFT code, r²SCAN single point with density of states (18 atoms, 165 k-points, 900-point k-mesh for the density of states, spin-polarised): 1.9 min on 16 vCPUs (AMD EPYC)."]}}